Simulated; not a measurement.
{"formula": "C4H4N4O2Zn", "space_group": "P2_1/c", "property": "surface energy and band edges", "of": {"face": "(1 0 -2)", "termination": "H, with O at 0.17 Å beneath it as cut"}, "method": {"name": "r²SCAN+rVV10 on a slab, with HSE06 for the band edges that are marked so", "program": "dft", "known_error": "In our tests on ten faces, ionisation energies were on average 0.4 eV off in HSE06 and 0.8 in r²SCAN, and up to 1.1 and 1.7 too low (MgO), and seven faces' affinities 0.3 and 0.4 eV off on average, and up to 0.9 and 1.2; the surface energy is untested."}, "notes": ["The band edges are the crystal's own, and leave out the face's states in the gap.", "The cut breaks 2.7 Zn–O (1.99 Å) bonds per nm², for the two new faces together.", "The slab is bare and stoichiometric. A learned potential (PET-OMat) chose its cut and starting positions, from which r²SCAN+rVV10 relaxed it, with its middle held. A reconstruction may have been missed.", "The remaining notes are on the crystal's structure and ground state.", "The gap in r²SCAN+rVV10 is typically 20 to 30% too narrow, by our tests."], "caution": "The crystal's structure or ground state is in some doubt; see the notes after the results.", "structure": {"cell": {"a": 6.6, "b": 10.367, "c": 8.742, "beta": 100.56}, "sites": [["Zn", "4e", 0.2321, 0.2462, 0.2786], ["C", "4e", 0.0238, 0.5153, 0.7754], ["C", "4e", 0.1745, 0.5742, 0.9024], ["C", "4e", 0.3583, 0.6276, 0.8385], ["C", "4e", 0.4756, 0.1804, 0.5371], ["O", "4e", 0.3114, 0.2259, 0.5716], ["O", "4e", 0.4945, 0.1747, 0.3959], ["N", "4e", 0.0287, 0.1048, 0.2223], ["N", "4e", 0.132, 0.0779, 0.812], ["N", "4e", 0.1283, 0.6145, 0.4015], ["N", "4e", 0.224, 0.506, 0.4217], ["H", "4e", 0.1022, 0.6527, 0.956], ["H", "4e", 0.2252, 0.5027, 0.9926], ["H", "4e", 0.3103, 0.7039, 0.7534], ["H", "4e", 0.428, 0.5527, 0.7762]], "relaxed_in": "r²SCAN+rVV10", "starting_structure": "a measured one from the Crystallography Open Database", "slab": {"atoms": 300, "thickness_A": 19.6, "surface_cell": {"a": 10.37, "b": 14.44, "gamma": 90.0}}}, "values": {"surface_energy_J_per_m2": 0.32, "ionisation_energy_eV": 7.4, "electron_affinity_eV": 2.15, "ionisation_energy_hse06_eV": 8.21, "electron_affinity_hse06_eV": 1.59, "gap_at_face_eV": 4.51, "filled_surface_states_above_valence_top_eV": 0.75, "tensile_surface_stress_averaged_over_directions_N_per_m": -0.3, "outer_atoms_move_out_from_slab_middle_A": {"H": -0.06}}, "ground_state": {"method": "r²SCAN+rVV10", "program": "dft", "energy_above_hull_meV_per_atom": 202, "magnetic_order": "none"}, "notes_on_the_results": {"notes": ["The remaining notes are on the crystal's structure and ground state.", "Its volume ends 5% smaller than in the measured structure from which it began."]}, "run_times": {"this_property": ["The learned potential PET-OMat, first guess at the structure, which DFT may not use (60 atoms): 26 s on 4 vCPUs (AMD EPYC).", "The learned potential PET-OMat, screening and relaxations of candidate slabs, 5 runs: from 10 s (at most 128 atoms) to 21 min (at most 200 atoms, 7 faces) on 16 vCPUs (AMD EPYC), summing to 50 min.", "r²SCAN+rVV10 relaxation in a fixed cell, 5 runs (cell with vacuum): from 83 s (180 atoms, 4 k-points, 9 steps) to 2.6 min (300 atoms, 4 k-points, 8 steps) on 16 vCPUs (AMD EPYC), summing to 10 min.", "r²SCAN+rVV10 single point, 10 runs: from 12 s (60 atoms, 28 k-points) to 2.1 min (300 atoms, 6 k-points, cell with vacuum) on 16 vCPUs (AMD EPYC), summing to 7.4 min.", "r²SCAN+rVV10 single point with band energies, 4 runs: from 8 s (60 atoms, 12 k-points, bands at 1 k-point) to 4.8 min (300 atoms, 6 k-points, bands at 14 k-points, cell with vacuum) on 16 vCPUs (AMD EPYC), summing to 9.7 min.", "HSE06 single point with band energies (60 atoms, 12 k-points, bands at 2 k-points): 28 s on 16 vCPUs (AMD EPYC).", "HSE06 single point, 2 runs (180 atoms, 2 k-points, cell with vacuum): 2.7 to 2.9 min each on 16 vCPUs (AMD EPYC).", "Together these used 22 vCPU-hours.", "These runs were for 3 cuts of its faces together."]}}